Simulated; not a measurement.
{"formula": "MgCd2ZnTe4", "space_group": "I-4", "property": "refractive index and optical absorption", "method": {"name": "r²SCAN with spin–orbit coupling, by independent particles, with the shift that would give HSE06's gap without the coupling, and without excitons, local fields or phonons", "program": "dft", "known_error": "In our tests it missed 15 measured gaps of compounds of Tl, Pb or Bi by 0.4 eV on average, mostly too low, and eight refractive indices were 4% too high."}, "notes": ["Each transition is smeared by 0.1 eV, which limits how well an onset is placed.", "The onsets share the error of HSE06's gap. In our tests on 150 semiconductors to which it gave 1 to 4 eV, HSE06 missed the measured gap by 0.3 eV on average, and was up to about 1 eV too narrow in ionic ones.", "The remaining notes are on the crystal's structure and ground state.", "The gap in r²SCAN+rVV10 is typically 20 to 30% too narrow, by our tests.", "With spin–orbit coupling a gap in r²SCAN+rVV10 is usually too narrow, so it needn't be nearer the real one than the gap without."], "caution": "Some of these results are doubtful; see the notes after them.", "structure": {"cell": {"a": 6.389, "c": 12.758}, "sites": [["Mg", "2a", 0, 0, 0], ["Cd", "2b", 0, 0, 0.5], ["Cd", "2c", 0, 0.5, 0.25], ["Zn", "2d", 0, 0.5, 0.75], ["Te", "8g", 0.2346, 0.2595, 0.871]], "relaxed_in": "r²SCAN+rVV10", "starting_structure": "a calculated one from the Open Quantum Materials Database"}, "values": {"refractive_index_at_long_wavelengths": 2.58, "electronic_permittivity": 6.67, "refractive_index_at_589_nm": 2.94, "refractive_index_at_589_nm_by_polarisation": {"across c": 2.95, "along c": 2.93}, "birefringence_at_long_wavelengths": 0.014, "birefringence_at_589_nm": 0.019, "abbe_number": null, "onset_of_direct_absorption_at_1_per_μm_eV": 1.88, "onset_above_band_gap_eV": 0.0, "onset_of_direct_absorption_at_10_per_μm_eV": 2.9, "direct_absorption_at_589_nm_per_μm": 0.74, "efficiency_of_an_ideal_solar_cell_0.5_μm_thick_by_direct_absorption_percent": 20.2}, "ground_state": {"method": "r²SCAN+rVV10", "program": "dft", "energy_above_hull_meV_per_atom": 8, "magnetic_order": "none"}, "notes_on_the_results": {"notes": ["Every transition is moved up by 0.35 eV, which without the coupling would make the least direct gap 2.14 eV, as in HSE06. The coupling narrows r²SCAN's least direct gap by 0.26 eV, to 1.53 eV, which the shift makes 1.88 eV. It narrows r²SCAN's band gap by 0.26 eV, and the same change turns the 2.14 eV in HSE06 into 1.88 eV.", "The absorption at 589 nm is rough: near that height above the edge, a sum on this k-mesh without the coupling is up to 80% off the converged absorption. The absorption that is given below without the coupling is the converged one.", "Up to 9 eV, the mean ε₂, smoothed, has peaks of 1.1 at 2.4 eV, 13 at 5.1 eV and 9.1 at 6.3 eV.", "Light of 589 nm lies above the direct gap, so the index there is the real part of a complex one, which we haven't tested and which can change fast with the wavelength. The mean index rises by 0.1184 from 656 to 486 nm, for an Abbe number of 16.4, which doesn't count, since the crystal absorbs at or near those wavelengths.", "Sunlight (AM1.5G) offers 17.4 mA/cm² above the band gap of 1.88 eV, of which a film 500 nm thick on a mirror, with no reflection at its front, absorbs 13.9. With only the radiative loss of a perfect absorber with that gap, a film's efficiency would be 20.2%.", "Without the coupling, by the same functional and shift, absorption would reach 1 per μm at 2.14 eV, which is at its band gap of 2.14 eV; the index at 589 nm would be 2.88; a film's efficiency would be 16.6%."]}, "run_times": {"this_property": ["r²SCAN single point, 2 runs (8 atoms): 5 s (32 k-points) and 19 s (128 k-points) on 4 vCPUs.", "r²SCAN single point with band energies, 2 runs (8 atoms, 32 k-points): 8 s (bands at 13 k-points) and 39 s (bands at 49 k-points) on 4 vCPUs.", "HSE06 single point with band energies (8 atoms, 32 k-points, bands at 1 k-point): 26 s on 16 vCPUs (AMD EPYC).", "r²SCAN+SOC single point with band energies (8 atoms, 32 k-points, with a search for the band edges): 68 s on 16 vCPUs (AMD EPYC).", "r²SCAN+SOC single point with independent-particle optics (8 atoms, 5×5×5 k-mesh, 10×10×10 k-mesh for the optics, 92 empty bands): 8.1 min on 16 vCPUs (AMD EPYC).", "r²SCAN single point with independent-particle optics (8 atoms, 5×5×5 k-mesh, 10×10×10 k-mesh for the optics, 46 empty bands): 70 s on 16 vCPUs (AMD EPYC).", "r²SCAN single point with independent-particle optics (8 atoms, 75 k-points, 46 empty bands): 3.1 min on 4 vCPUs (Intel Xeon).", "Together these used 3.2 vCPU-hours."]}}